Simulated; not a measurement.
{"material": "amorphous In₄₂Zn₃₃Sn₂₅ oxide", "nominal_atomic_percent": {"In": 17.07, "O": 59.35, "Sn": 10.16, "Zn": 13.41}, "how_its_cells_were_made": "The learned potential PET-MAD-S 1.6 cooled 6 melts of about 98 atoms (starting temperature 3300 to 3800 K) at 73 to 250 K/ps, with its pressure corrected to DFT's, to 45% of their starting temperature, and then to 300 K in a few ps. VASP, in r²SCAN+rVV10 without spin, then relaxed each glass's atoms and volume at 0 K. Springs kept the hot anions from pairing. So fast a quench leaves more disorder than a real glass has, and the composition may really crystallise or unmix.", "cell": "Number 5 of 6. One cell's values scatter about the glass's.", "atoms_in_the_cell": {"In": 16, "O": 57, "Sn": 10, "Zn": 13}, "structure": {"method": "A learned potential's quench, last relaxed in r²SCAN+rVV10 by our DFT code.", "cubic_cell_side_angstrom": 10.661, "positions_angstrom": {"In": [[5.8, 0.79, 2.53], [5.49, 5.83, 2.81], [5.77, 6.21, 6.01], [3.84, 8.71, 0.96], [2.91, 5.94, 0.04], [7.51, 8.78, 4.23], [7.43, 3.48, 7.28], [5.34, 10.6, 6.11], [2.11, 0.6, 1.89], [2.34, 0.15, 6.44], [4.43, 3.14, 0.51], [8.55, 6.14, 2.84], [0.35, 3.04, 4.36], [0.64, 8.13, 2.61], [3.39, 0.45, 9.42], [8.7, 10.29, 7.71]], "O": [[10.48, 3.78, 6.59], [7.11, 3.2, 5.27], [1.95, 7.5, 4.16], [0.8, 1.35, 5.65], [0.35, 6.28, 6.34], [7.11, 5.26, 9.64], [2.26, 9.96, 0.02], [7.69, 2.68, 9.17], [1.76, 6.66, 8.96], [1.36, 8.98, 6.66], [1.48, 2.54, 2.54], [4.84, 1.98, 9.06], [9.86, 5.91, 9.23], [0.03, 0.18, 8.31], [5.71, 8.57, 5.35], [9.5, 1.68, 3.72], [3.58, 10.23, 4.91], [4.7, 2.52, 2.93], [5.45, 4.43, 7.33], [8.31, 0.01, 9.86], [2.7, 2.03, 0.24], [4.03, 10.43, 2.14], [6.34, 2.27, 0.69], [6.67, 0.26, 4.42], [4.44, 7.35, 10.1], [6.16, 7.15, 7.87], [7.43, 8.05, 9.93], [9.1, 8.2, 7.58], [7.14, 4.95, 1.81], [0.41, 3.33, 9.11], [1.31, 4.76, 0.74], [9.11, 9.82, 5.53], [7.03, 6.51, 4.28], [2.05, 7.51, 1.14], [9.4, 3.24, 1.0], [8.05, 5.48, 6.9], [2.42, 4.51, 7.08], [3.68, 7.08, 6.2], [0.15, 1.02, 0.74], [4.61, 7.74, 2.76], [9.66, 7.7, 4.18], [9.75, 4.68, 3.81], [3.74, 9.74, 7.81], [3.89, 4.41, 9.52], [2.3, 1.71, 7.93], [1.8, 4.58, 4.08], [7.69, 8.11, 2.24], [6.59, 10.57, 7.79], [8.81, 1.66, 6.92], [4.02, 4.88, 1.61], [0.91, 10.08, 3.13], [7.71, 0.15, 1.82], [5.31, 10.19, 10.29], [10.25, 6.51, 1.73], [4.64, 5.02, 4.55], [4.41, 1.96, 6.17], [10.16, 8.83, 0.46]], "Sn": [[10.39, 8.14, 5.99], [0.12, 2.02, 7.54], [8.11, 6.71, 8.56], [7.71, 3.85, 0.22], [3.76, 8.29, 4.51], [6.57, 1.01, 9.59], [0.71, 5.14, 8.03], [8.2, 9.21, 0.65], [3.83, 3.22, 7.7], [0.75, 2.91, 0.43]], "Zn": [[3.16, 3.7, 3.08], [5.26, 3.15, 4.79], [2.73, 7.95, 7.75], [8.05, 1.58, 4.98], [0.76, 5.24, 2.58], [2.37, 5.8, 5.44], [9.19, 1.41, 1.82], [9.39, 5.22, 5.58], [0.21, 7.03, 10.54], [5.65, 8.67, 9.02], [5.3, 5.73, 9.02], [10.41, 0.11, 4.43], [0.37, 10.23, 10.1]]}}, "density": {"method": "The volume that VASP's r²SCAN+rVV10 gave after the learned potential's quench.", "known_error": "It was 4% from the measured density (root mean square) in 45 oxide glasses and dense films.", "g_per_cm3": 6.56}, "thermal_conductivity": {"method": "Calculated by the harmonic theory of Allen and Feldman, in r²SCAN+rVV10 without spin, by our plane-wave PAW DFT code. That relaxed the cell's atoms again at its volume, to 0.003 eV/Å, and found its force constants by perturbation theory, at 500 eV and Γ. They were interpolated to 4×4×4 wavevectors, with the long-ranged forces of the Born charges. A mode's diffusivity sums its couplings to the others by the heat flux, and we gave that sum's delta function a Gaussian's standard deviation of 1 meV, which is four spacings of the lower half of the modes. The modes have Bose–Einstein statistics, and the structure is frozen at every temperature. Anharmonicity, the long free paths of sound waves, any electrons' heat and a film's interfaces are left out.", "known_error": "It usually reads low, and it failed its check on films. For about 55 bulk oxide glasses at room temperature, it gave a median 0.8 of the measured value, and 0.65 to 1.1 for eight in ten. About a quarter of those were measured as diffusivities, which we multiplied by our own heat capacities. For 19 oxide and nitride films the median was 0.8 too, but that range was 0.5 to 1.6, and it predicted the changes between one laboratory's films no better than assuming none. In–Zn and In–Ga–Zn oxides read 0.45 to 0.75, and no oxide of Hf or Zr could be checked. Other temperatures are nearly unchecked, and the cold values can be much lower still, as Si₃N₄'s was at 100 K.", "at_300_k_w_per_m_k": 0.818, "along_x_y_and_z_at_300_k_w_per_m_k": [0.781, 0.889, 0.785], "by_temperature_w_per_m_k": {"100 K": 0.466, "150 K": 0.61, "200 K": 0.707, "250 K": 0.773, "300 K": 0.818, "400 K": 0.872, "500 K": 0.901, "600 K": 0.918}}, "dielectric_response": {"method": "Perturbation theory in r²SCAN+rVV10 by our DFT code, on a shifted 2×2×2 mesh, with the ions' part from the harmonic modes at Γ. One soft mode can dominate that part in a cell.", "known_error": "These weren't themselves checked against measurements. In 356 oxide cells both constants were a median 2% above those of a method in VASP, whose static constant erred by about 25% against measured oxides. That one was 1.6 to 1.8 times too high for five of nine films with much La or Zr, and only 0.4 to 0.6 of the four highest measured constants, those of Nb₂O₅, SrTa₂O₆, LaLuO₃ and a bismuth borate.", "electronic_dielectric_constant": 4.44, "static_dielectric_constant": 15.4, "mean_born_charges_e": {"In": 3.29, "O": -2.13, "Sn": 4.0, "Zn": 2.19}}, "notes_on_the_results": {"remarks": ["2 of the 6 melts showed Bragg peaks at first, and ended amorphous only when cooled again, faster."]}, "run_times": ["r²SCAN+rVV10 relaxation, perturbation theory with a field and Allen–Feldman sums in our DFT code (96 atoms): 551 s on 16 vCPUs (AMD EPYC)."]}